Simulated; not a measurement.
{"formula": "Zr3Zn5", "space_group": "Amm2", "property": "plasma frequency and Fermi velocity", "method": {"name": "r²SCAN", "program": "The DFT code and BoltzTraP2 26.3.1", "known_error": "In our tests on 28 metals, its plasma frequencies missed the measured ones by 13% in the median and were mostly too high, most of all in the magnets Fe and FeSn, at 1.7 and 2.6 times the measured."}, "notes": ["BoltzTraP2 interpolated the bands from 234 irreducible k-points. The sums over the Fermi surface are at 300 K, without spin–orbit coupling. The plasma frequency is Drude's, unscreened. All electrons are taken to have one mean free path λ, which isn't calculated. Correlations that make electrons heavier are left out."], "structure": {"cell": {"a": 4.309, "b": 11.18, "c": 5.805}, "sites": [["Zr", "2a", 0, 0, 0], ["Zr", "4e", 0.5, 0.1393, 0.2929], ["Zn", "2a", 0, 0, 0.4926], ["Zn", "4d", 0, 0.2299, 0.5929], ["Zn", "4e", 0.5, 0.1138, 0.7708]], "relaxed_in": "r²SCAN", "starting_structure": "a calculated one from the Alexandria database"}, "values": {"plasma_frequency_eV": 3.21, "rms_fermi_velocity_1e5_m_per_s": 3.74, "resistivity_times_mean_free_path_1e-16_ohm_m2": 19.4, "lowest_plasma_frequency_eV": 2.89, "highest_plasma_frequency_eV": 3.64, "resistivity_times_mean_free_path_along_best_axis_1e-16_ohm_m2": 15.1, "resistivity_times_mean_free_path_along_worst_axis_1e-16_ohm_m2": 22.7}, "ground_state": {"method": "r²SCAN", "program": "dft", "energy_above_hull_meV_per_atom": 116, "magnetic_order": "none"}, "notes_on_the_results": {"notes": ["The plasma frequency is 3.64 eV along c, 3.05 along a and 2.89 along b, with a root mean square of 3.21. On their own k-mesh, these sums have 0.49 states per eV and atom at the Fermi level.", "The resistivity times λ is 15.1 × 10⁻¹⁶ Ω m² along c, 22.5 along a and 22.7 along b, with a harmonic mean of 19.4.", "The remaining notes are on the crystal's structure and ground state.", "Another structure of this formula, one from Alexandria in space group Cmcm, lies 71 meV per atom below the crystal."]}, "run_times": {"this_property": ["r²SCAN single point with band energies (8 atoms, 320 k-points, bands at 92 k-points): 32 s on 4 vCPUs (Intel Xeon).", "r²SCAN single point with band energies, 2 runs (8 atoms, 320 k-points): 7 s (bands at 234 k-points) and 12 s (bands at 320 k-points) on 16 vCPUs (AMD EPYC).", "BoltzTraP2, band interpolation and Boltzmann transport, 2 runs (8 atoms, 5 bands): 4 s (92 irreducible k-points) and 4 s (234 irreducible k-points) on 4 vCPUs (AMD EPYC).", "Together these used 7.7 vCPU-minutes."]}}